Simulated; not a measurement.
{"formula": "W3Ga", "space_group": "Pm-3n", "property": "plasma frequency and Fermi velocity", "method": {"name": "r²SCAN", "program": "The DFT code and BoltzTraP2 26.3.1", "known_error": "In our tests on 28 metals, its plasma frequencies missed the measured ones by 13% in the median and were mostly too high, most of all in the magnets Fe and FeSn, at 1.7 and 2.6 times the measured."}, "notes": ["BoltzTraP2 interpolated the bands from 84 irreducible k-points. The sums over the Fermi surface are at 300 K, without spin–orbit coupling. The plasma frequency is Drude's, unscreened. All electrons are taken to have one mean free path λ, which isn't calculated. Correlations that make electrons heavier are left out."], "structure": {"cell": {"a": 4.966}, "sites": [["W", "6c", 0.25, 0, 0.5], ["Ga", "2a", 0, 0, 0]], "relaxed_in": "r²SCAN", "starting_structure": "a calculated one from the Alexandria database"}, "values": {"plasma_frequency_eV": 4.75, "rms_fermi_velocity_1e5_m_per_s": 6.03, "resistivity_times_mean_free_path_1e-16_ohm_m2": 13.3}, "ground_state": {"method": "r²SCAN", "program": "dft", "energy_above_hull_meV_per_atom": 71, "magnetic_order": "none"}, "notes_on_the_results": {"notes": ["On their own k-mesh, these sums have 0.36 states per eV and atom at the Fermi level."]}, "run_times": {"this_property": ["r²SCAN single point with band energies, 3 runs (8 atoms, 500 k-points): from 11 s (bands at 40 k-points) to 14 s (bands at 84 k-points) on 4 vCPUs (AMD EPYC), summing to 37 s.", "r²SCAN single point with band energies (8 atoms, 500 k-points, bands at 320 k-points): 11 s on 16 vCPUs (Intel Xeon).", "BoltzTraP2, band interpolation and Boltzmann transport, 2 runs (8 atoms, 5 bands): 3 s (84 irreducible k-points) and 4 s (40 irreducible k-points) on 4 vCPUs (AMD EPYC).", "Together these used 5.9 vCPU-minutes."]}}